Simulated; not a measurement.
{"formula": "BaCuSi2O6", "space_group": "I4_1/acd", "property": "a calculation that gave no result", "of": {"calculation": "magnetocrystalline anisotropy", "settings": {"functional": "r2SCAN", "self-consistent": true}}, "method": {"name": "magnetocrystalline anisotropy, for the crystal as relaxed in r²SCAN+U (U = 3 eV on Cu)", "program": "dft"}, "notes": ["The remaining notes are on the crystal's structure and ground state.", "In our tests on ten oxides and oxychlorides of divalent Cu, the gap in r²SCAN with a U missed measured ones by 0.4 eV on average, and was from 1.0 too narrow to 0.4 too wide.", "r²SCAN+U can choose the wrong magnetic order, or give one to a crystal that really has none."], "caution": "The crystal's structure or ground state is in some doubt; see the notes after the results.", "structure": {"origin_choice": 2, "cell": {"a": 9.977, "c": 22.537}, "sites": [["Ba", "16e", 0.2364, 0, 0.25], ["Cu", "16d", 0, 0.25, 0.0655], ["Si", "32g", 0.0014, 0.026, 0.8746], ["O", "32g", 0.0329, 0.0591, 0.0667], ["O", "32g", 0.0352, 0.0578, 0.6846], ["O", "32g", 0.1267, 0.1223, 0.3576]], "relaxed_in": "r²SCAN+U (U = 3 eV on Cu)", "starting_structure": "a measured one from the Crystallography Open Database"}, "ground_state": {"method": "r²SCAN+U", "program": "dft", "energy_above_hull_meV_per_atom": 0, "magnetic_order": "antiferromagnetic"}, "notes_on_the_results": {"notes": ["The anisotropy is not settled, since letting the spins cant changes it by more than their canting explains, as where the runs fill the orbitals in different ways. The finest k-mesh has 9 points, with a smearing of 0.05 eV.", "The remaining notes are on the crystal's structure and ground state.", "In rougher runs, whose k-points may differ, another magnetic order lies only 1.7 meV per Cu above the one that is given, and has a gap in r²SCAN+U that is about 0.3 eV narrower."]}, "run_times": {"this_calculation": ["r²SCAN single point with force-theorem magnetic anisotropy, stopped by an error (80 atoms, 9 k-points, spin-polarised): 6.2 min on 16 vCPUs (Intel Xeon).", "r²SCAN single point (80 atoms, 9 k-points, spin-polarised): 89 s on 16 vCPUs (Intel Xeon).", "pymatgen, Ewald sums of magnetic dipoles: 1 s on 4 vCPUs (AMD EPYC).", "r²SCAN+SOC single point, 4 runs (80 atoms, 9 k-points): 11 to 23 min each on 16 vCPUs (Intel Xeon), summing to 67 min.", "Together these used 20 vCPU-hours."]}}